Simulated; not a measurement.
{"formula": "K2PtCl6", "space_group": "Fm-3m", "property": "refractive index and optical absorption", "method": {"name": "r²SCAN+rVV10 by independent particles, moved to HSE06's gap, without excitons, local fields, phonons or spin–orbit coupling", "program": "dft", "known_error": "In our tests on 54 crystals with direct gaps over 1.2 eV, it missed the refractive index measured below the gap by 3% on average, while Abbe numbers were about a quarter too high, and absorption near the edge was often only half the measured."}, "notes": ["If p, d or f levels of Pt form a band edge, spin–orbit coupling mixes them, which can brighten a weak or forbidden transition, though not one that parity forbids.", "If this gap lies between the filled and the empty d levels of Pt, excitations within that shell can absorb light far below it.", "The onsets share the error of HSE06's gap. We have no test on such crystals, and in our tests on nine compounds of Pd, Pt or Ir without moments, none an oxide, fluoride or chloride, HSE06 missed the measured gap by 0.3 eV on average, either way.", "The remaining notes are on the crystal's structure and ground state.", "In our tests on compounds of Rh, Ir, Pd, Pt or Au with oxygen or a halogen, the gap in r²SCAN+rVV10 was typically 30 to 50% narrower than HSE06's, which may itself be too wide.", "With spin–orbit coupling a gap in r²SCAN+rVV10 is usually too narrow, so it needn't be nearer the real one than the gap without."], "caution": "Some of these results are doubtful; see the notes after them.", "values": {"refractive_index_at_long_wavelengths": 1.93, "electronic_permittivity": 3.71, "refractive_index_at_589_nm": 2.0, "abbe_number": 17, "onset_of_direct_absorption_at_1_per_μm_eV": 3.58, "onset_above_band_gap_eV": 0.51, "onset_of_direct_absorption_at_10_per_μm_eV": 4.03, "direct_absorption_at_589_nm_per_μm": 0, "efficiency_of_an_ideal_solar_cell_0.5_μm_thick_by_direct_absorption_percent": 1.3}, "measured": ["The measured refractive index is 1.823, in white light, by immersion in oils, on a powder (Swanson et al., NBS Circular 539, 1955).", "An index that is measured with visible or near-infrared light lies above its long-wavelength limit, and the more so the nearer the light is to the gap.", "Measured: refractive index 1.827 (at 589 nm)."], "structure": {"cell": {"a": 9.661}, "sites": [["K", "8c", 0.25, 0.25, 0.25], ["Pt", "4a", 0, 0, 0], ["Cl", "24e", 0.2407, 0, 0]], "relaxed_in": "r²SCAN+rVV10", "starting_structure": "a measured one from the Crystallography Open Database"}, "ground_state": {"method": "r²SCAN+rVV10", "program": "dft", "energy_above_hull_meV_per_atom": 0, "magnetic_order": "none"}, "notes_on_the_results": {"notes": ["Every transition is moved up by 1.12 eV, which makes the least direct gap 3.07 eV, as in HSE06. That is also its band gap.", "The transition across r²SCAN+rVV10's least direct gap, at X, is forbidden or nearly so: its Kane energy 2|p|²/m is under 0.01 eV. The first transition at that point whose mean Kane energy is 1 eV or more lies 0.85 eV higher.", "Direct absorption that is under 1 per μm, but can still matter in a thick piece, begins at the least direct gap of 3.07 eV.", "Up to 10 eV, the mean ε₂, smoothed, has peaks of 4.2 at 4.7 eV and 4.6 at 6.4 eV.", "Sunlight (AM1.5G) offers 1.5 mA/cm² above the band gap of 3.07 eV, of which a film 500 nm thick on a mirror, with no reflection at its front, absorbs 0.5. With only the radiative loss of a perfect absorber with that gap, a film's efficiency would be 1.3%.", "Spin–orbit coupling, which is left out, narrows the least direct gap by 0.12 eV, and may move the onsets by as much.", "The remaining notes are on the crystal's structure and ground state.", "An estimate puts this formula's other structure higher. It rests on a stored DFT result in the DFT code's r²SCAN, shifted by a fit to the scale of the DFT code's r²SCAN+rVV10. Only the shift depends on a structure that a learned potential relaxed."]}, "run_times": {"this_property": ["HSE06 single point (9 atoms, 4×4×4 k-mesh): 11 s on 16 vCPUs (AMD EPYC).", "r²SCAN+rVV10 single point with independent-particle optics, 2 runs (9 atoms, 4×4×4 k-mesh): 13 s (1 k-point for the optics, 22 empty bands) and 42 s (47 empty bands) on 4 vCPUs (AMD EPYC).", "Together these used 6.6 vCPU-minutes."]}}